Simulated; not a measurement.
{"formula": "CaCO3", "space_group": "P-1", "property": "dielectric response", "method": {"name": "r²SCAN perturbation theory, at 0 K", "program": "dft", "known_error": "In our tests against measurements, in r²SCAN, electronic permittivities of main-group and closed-shell compounds were typically 4% too high (65 crystals), and static ones under 20 were 4% off (85, mostly measured at room temperature)."}, "notes": ["The indices and the reflectance, at normal incidence, hold well below the gap and above the vibrations, and the polarisability is by Clausius and Mossotti's relation. A single permittivity is a mean over directions, and the single index and the reflectance follow from the mean electronic permittivity. The principal indices are listed lowest first, and the birefringence is their spread.", "Tensors have x along a and y in the plane of a and b, and a Born tensor is that of the atom at its site's listed position, with a row for each direction of the field. An element's sites are numbered in the structure's order.", "The listed frequencies are harmonic, at Γ and transverse, with each degenerate set given once. Stability away from Γ wasn't calculated.", "The remaining notes are on the crystal's structure and ground state.", "The gap in r²SCAN is typically 20 to 30% too narrow, by our tests."], "values": {"static_permittivity": 8.06, "electronic_permittivity": 2.73, "ionic_permittivity": 5.33, "refractive_index": 1.65, "principal_refractive_indices": [1.539, 1.686, 1.721], "birefringence": 0.182, "reflectance_below_the_gap": 0.06, "electronic_polarisability_Å3_per_formula_unit": 5.09, "static_permittivity_tensor": [[8.57, 0.25, -0.53], [0.25, 7.87, -0.25], [-0.53, -0.25, 7.74]], "electronic_permittivity_tensor": [[2.8, -0.17, -0.2], [-0.17, 2.72, -0.16], [-0.2, -0.16, 2.66]], "born_charges_e": [{"site": "Ca1", "mean": 2.49, "tensor": [[2.52, -0.12, -0.17], [0, 2.36, -0.02], [-0.18, -0.09, 2.57]]}, {"site": "Ca2", "mean": 2.5, "tensor": [[2.6, -0.13, -0.06], [-0.2, 2.59, -0.09], [-0.01, -0.03, 2.32]]}, {"site": "C1", "mean": 2.27, "tensor": [[2.55, -0.98, -0.73], [-0.98, 1.64, -0.9], [-0.73, -0.84, 2.62]]}, {"site": "C2", "mean": 2.23, "tensor": [[2.5, -0.56, -1.11], [-0.63, 2.87, -0.6], [-1.12, -0.63, 1.33]]}, {"site": "O1", "mean": -1.57, "tensor": [[-1.5, -0.05, 0.58], [-0.04, -0.86, 0.35], [0.64, 0.35, -2.34]]}, {"site": "O2", "mean": -1.58, "tensor": [[-1.39, 0.45, -0.09], [0.48, -1.69, 0.65], [-0.09, 0.63, -1.67]]}, {"site": "O3", "mean": -1.62, "tensor": [[-2.27, 0.65, 0.37], [0.53, -1.41, -0.03], [0.36, -0.01, -1.17]]}, {"site": "O4", "mean": -1.57, "tensor": [[-1.47, -0.18, 0.45], [-0.17, -1.79, 0.51], [0.4, 0.5, -1.45]]}, {"site": "O5", "mean": -1.6, "tensor": [[-2.17, 0.3, 0.65], [0.35, -1.24, -0.05], [0.66, -0.03, -1.4]]}, {"site": "O6", "mean": -1.55, "tensor": [[-1.37, 0.62, 0.11], [0.66, -2.47, 0.18], [0.08, 0.15, -0.8]]}], "infrared_active_frequencies_cm-1": [90, 110, 128, 146, 157, 182, 203, 215, 233, 255, 263, 276, 284, 299, 310, 677, 681, 730, 731, 855, 860, 1095, 1102, 1386, 1399, 1497, 1525], "permittivity_that_each_adds": [0.37, 0.02, 0.28, 0.04, 0.49, 0.58, 0.89, 0.1, 0.18, 0.28, 0.13, 0.33, 0.49, 0.25, 0.46, 0.0, 0.0, 0.0, 0.0, 0.03, 0.01, 0.0, 0.0, 0.12, 0.11, 0.06, 0.1], "other_optical_frequencies_cm-1": [92, 106, 122, 130, 155, 161, 168, 196, 199, 213, 225, 240, 249, 261, 284, 302, 306, 322, 682, 683, 723, 732, 857, 858, 1098, 1106, 1412, 1425, 1521, 1537], "highest_polar_longitudinal_frequency_cm-1": 1632}, "measured": ["Measured on CaCO3 (calcite, R-3c): electronic permittivity 2.683 (in the basal plane, extrapolated from visible refractive index, refractive index dispersion).", "Measured on CaCO3 (R-3c): electronic permittivity 2.17 (along c, infrared reflectance).", "Measured on CaCO3 (calcite, R-3c): electronic permittivity 2.182 (along c, extrapolated from visible refractive index, refractive index dispersion).", "Measured on CaCO3 (Pnma): highest zone-centre phonon 1575 cm⁻¹ (298 K, Raman spectroscopy).", "Measured on CaCO3 (calcite): refractive index 1.658 (at 589 nm, one index of a birefringent crystal).", "Measured on CaCO3 (calcite, R-3c): size of the birefringence 0.17 (single crystal, visible light).", "Measured on CaCO3 (calcite, R-3c): size of the birefringence 0.172 (optically negative).", "Measured on CaCO3 (calcite, R-3c): static permittivity 8 (300 K).", "Measured on CaCO3 (calcite, R-3c): static permittivity 8."], "structure": {"cell": {"a": 6.211, "b": 6.416, "c": 6.429, "alpha": 94.12, "beta": 105.74, "gamma": 106.44}, "sites": [["Ca", "2i", 0.0409, 0.2642, 0.3273], ["Ca", "2i", 0.4521, 0.8081, 0.222], ["C", "2i", 0.0105, 0.2408, 0.7767], ["C", "2i", 0.4795, 0.2691, 0.2649], ["O", "2i", 0.0431, 0.7717, 0.0467], ["O", "2i", 0.0837, 0.6494, 0.3629], ["O", "2i", 0.1422, 0.1372, 0.7227], ["O", "2i", 0.3802, 0.1372, 0.3802], ["O", "2i", 0.389, 0.7958, 0.8329], ["O", "2i", 0.438, 0.45, 0.2477]], "relaxed_in": "r²SCAN", "starting_structure": "a calculated one from the Materials Project"}, "ground_state": {"method": "r²SCAN", "program": "dft", "energy_above_hull_meV_per_atom": 0, "magnetic_order": "none"}, "notes_on_the_results": {"notes": ["Of the 5.33 that the ions add to the mean permittivity, 0.89 comes from the vibration at 203 cm⁻¹ (kinetic energy 50% O and 46% Ca), 0.58 from that at 182 cm⁻¹ (65% O and 32% Ca) and 0.49 from that at 157 cm⁻¹ (62% O and 35% Ca). The lowest vibration that adds 0.1 or more is at 90 cm⁻¹ (73% O and 19% Ca), and adds 0.37. The polar vibrations' mean frequency, weighted by what each adds and taken over inverse squares, is 185 cm⁻¹.", "The lowest optical vibration's kinetic energy is 73% O and 19% Ca, and the highest one's 72% C and 28% O.", "The structure's symmetry forbids piezoelectricity."]}, "run_times": {"this_property": ["r²SCAN DFPT Γ-point phonons, permittivity and Born charges with their ground state (20 atoms, 48 k-points, further k-points of its own for the field's response): 39 s on 16 vCPUs (AMD EPYC)."]}}